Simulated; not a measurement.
{"material": "FeB₄ on BAs(001)", "family": "metallic compounds on III–V and II–VI semiconductors", "design": {"semiconductor": "BAs", "face": "(001)", "contact": "FeB4"}, "name": "FeB₄ on BAs(001)", "semiconductor": "BAs", "semiconductor_face": "(001)", "contact": "FeB4", "contact_structure": "relaxed from COD 1512396", "contact_space_group": "Pnnm", "spin": "none, so any magnetic order is left out", "terminating_element": null, "segregated_element": null, "method": "Periodic cells of alternating semiconductor and contact, each with two interfaces and its own orientation of the contact, which takes the strain. The learned potential PET-MAD chose each cell's endings and arrangement. Our DFT code then relaxed all but the semiconductor's middle in r²SCAN (PAW, 480 eV). A barrier joins r²SCAN's Fermi level to the bulk's HSE06 band edges through the electrostatic potential in that middle, with spin–orbit coupling in the valence edge. It and the interface energy are means of the cell's two interfaces. The interface energy is against the bulk semiconductor and the strained contact, whose strain energy is the learned potential's, at the chemical potentials given, which are in the middle of any range that is left free, and against the pure element for any added atoms. That with no reservoir has each cell at the potentials that favour it least, of those that the two crystals allow. A relaxation has settled once its forces are under 0.12 eV/Å and the next step promises under 0.03 eV, or once they are under 0.35 eV/Å and two steps have gained under 0.03 eV.", "check_against_measurements": {"summary": "This method failed its comparison with measurements on such contacts. Against 47 published barriers of cleanly laid contacts on III–V crystals, nearly all pure metals and two on an antimony-covered face, it was 0.30 eV off (root mean square), and 0.19 eV too low on average. The difference between two contacts on one crystal was 0.22 eV off, which is worse than the 0.17 eV of predicting none, though the difference between two semiconductors under one metal did beat that. These compounds, the ordered alloys and interface energies are unchecked. So these values are this method's, and aren't known to be a real contact's.", "properties": {}}, "notes": ["arsenic's chemical potential is against its layers as r²SCAN relaxed them, which lie much further apart than in grey arsenic", "every interface is clean and at 0 K; the search lets the outer 3 to 4 Å of each crystal mix, which for a reactive metal can take up most or all of the contact, as that may be only 11 Å thick", "the search is short and can miss the lowest arrangement, and the barriers have no image lowering or band bending", "the k-mesh is shifted to leave out the zone's centre, so states at a band's very edge aren't sampled; a negative barrier means that the Fermi level lies in the band, and its size is rough", "VASP supplied the band edges' small steps from the k-mesh to the true extrema, and the spin–orbit shift"], "electron_barrier_eV": 1.17, "hole_barrier_eV": 0.59, "hse06_band_gap_eV": 1.76, "interface_energy_J_per_m2": 1.82, "interface_energy_with_no_reservoir_J_per_m2": 1.95, "values_are": "means over the cells", "cells_without_a_result": 0, "barrier_standard_error_eV": 0.1, "barrier_standard_error_is": "from the 0.14 eV by which such a contact's cells usually scatter", "chemical_potentials_against_the_elements_eV": {"B": -0.06, "As": -0.15, "Fe": -0.23}, "cells": [{"contact_face": "(010)", "contact_strains_percent": [1.0, 0.6], "area_angstrom2": 68.7, "formula": "As48B150Fe33", "electron_barrier_eV": 1.18, "hole_barrier_eV": 0.58, "interface_energy_J_per_m2": 2.28, "k_mesh": [4, 4, 1], "largest_force_eV_per_angstrom": 0.075, "relaxation_settled": true, "thickest_mixed_layer_angstrom": 0.5, "contact_atoms": 133, "contact_atoms_over_3.6_angstrom_from_the_semiconductors": 78, "structure_from_the_learned_potential": {"lattice_angstrom": [[3.384, 6.769, 0.0], [-6.769, 6.769, 0.0], [-2.239, 4.896, 34.089]], "species": ["B", "B", "B", "B", "B", "Fe", "Fe", "Fe", "Fe", "Fe", "B", "B", "B", "B", "B", "B", "B", "B", "B", "B", "B", "B", "B", "B", "B", "B", "B", "B", "B", "B", "Fe", "Fe", "Fe", "Fe", "Fe", "B", "B", "Fe", "B", "Fe", "As", "As", "As", "As", "As", "As", "B", "B", "B", "B", "B", "B", "As", "As", "As", "As", "As", "As", "B", "B", "B", "B", "B", "B", "As", "As", "As", "As", "As", "As", "B", "B", "B", "B", "B", "B", "As", "As", "As", "As", "As", "As", "B", "B", "B", "B", "B", "B", "As", "As", "As", "As", "As", "As", "B", "B", "B", "B", "B", "B", "As", "As", "As", "As", "As", "As", "B", "B", "B", "B", "B", "B", "As", "As", "As", "As", "As", "As", "B", "B", "B", "B", "B", "B", "As", "As", "As", "As", "As", "As", "Fe", "B", "B", "B", "B", "B", "Fe", "Fe", "Fe", "Fe", "Fe", "B", "B", "B", "B", "B", "B", "B", "B", "B", "B", "B", "B", "B", "B", "B", "B", "B", "B", "B", "B", "Fe", "Fe", "Fe", "Fe", "Fe", "B", "B", "B", "B", "B", "B", "B", "B", "B", "B", "B", "B", "B", "B", "B", "B", "B", "B", "B", "B", "Fe", "Fe", "Fe", "Fe", "Fe", "B", "B", "B", "B", "B", "B", "B", "B", "B", "B", "B", "B", "B", "B", "B", "B", "B", "B", "B", "B", "Fe", "Fe", "Fe", "Fe", "Fe", "B", "B", "B", "B", "B", "B", "B", "B", "B", "B", "B", "B", "B", "B", "B"], "cartesian_positions_angstrom": [[0.044, 6.3, -14.501], [-2.682, 4.938, -14.51], [-1.966, 10.293, -14.459], [-4.679, 8.941, -14.416], [-0.604, 0.834, -14.358], [-1.972, 6.905, -13.809], [0.784, 8.275, -13.755], [-4.684, 5.56, -13.765], [0.05, 2.85, -13.691], [-4.016, 11.001, -13.704], [-1.27, 8.916, -13.086], [-3.988, 7.561, -13.068], [0.78, 4.823, -12.929], [-1.946, 3.442, -12.932], [-3.292, 12.988, -12.95], [-0.058, 6.528, -12.866], [-2.803, 5.147, -12.861], [-2.103, 10.606, -12.8], [-4.831, 9.234, -12.734], [-0.749, 1.118, -12.617], [-2.37, 7.801, -12.032], [0.255, 9.194, -11.947], [-0.43, 3.774, -11.907], [2.292, 5.189, -11.913], [-5.09, 6.522, -11.924], [-1.62, 6.155, -11.943], [-4.312, 4.828, -11.849], [-3.645, 10.274, -11.818], [1.07, 7.541, -11.788], [0.457, 2.175, -11.711], [-1.675, 9.573, -11.257], [-4.13, 8.292, -11.218], [0.229, 5.663, -11.186], [-2.329, 4.368, -11.191], [3.192, 6.89, -11.02], [-0.144, 8.096, -10.654], [-0.269, 3.425, -10.287], [-1.853, 7.077, -10.249], [-3.375, 10.137, -10.163], [-4.607, 5.79, -10.163], [-3.4, 11.919, -9.184], [-0.134, 1.67, -9.117], [-3.485, 8.411, -8.97], [0.048, 5.109, -8.961], [-3.148, 4.566, -8.922], [-0.026, 8.801, -8.792], [-5.071, 5.086, -7.889], [-5.195, 8.455, -7.815], [1.738, 5.123, -7.803], [-1.679, 1.708, -7.729], [-1.746, 8.448, -7.745], [-1.587, 5.034, -7.698], [-5.092, 6.755, -6.634], [1.693, 3.397, -6.618], [-1.744, 10.186, -6.601], [1.696, 6.776, -6.583], [-1.702, 6.756, -6.56], [-1.624, 3.365, -6.498], [-6.762, 6.757, -5.391], [0.045, 3.386, -5.343], [-0.0, 6.767, -5.378], [-3.393, 3.393, -5.398], [-3.406, 6.77, -5.396], [-3.404, 10.165, -5.389], [0.02, 1.681, -4.183], [0.008, 5.082, -4.174], [-0.005, 8.467, -4.192], [-3.395, 5.082, -4.193], [-3.388, 8.466, -4.198], [-3.391, 11.847, -4.187], [-5.077, 5.077, -2.992], [-5.077, 8.461, -2.992], [1.692, 5.077, -2.992], [-1.692, 1.692, -2.992], [-1.692, 5.077, -2.992], [-1.692, 8.461, -2.992], [-5.077, 6.769, -1.795], [-5.077, 10.154, -1.795], [1.692, 6.769, -1.795], [-1.692, 3.384, -1.795], [-1.692, 6.769, -1.795], [-1.692, 10.154, -1.795], [-3.384, 3.384, -0.598], [-3.384, 6.769, -0.598], [-3.384, 10.154, -0.598], [-6.769, 6.769, -0.598], [0.0, 3.384, -0.598], [0.0, 6.769, -0.598], [-3.384, 5.077, 0.598], [-3.384, 8.461, 0.598], [-3.384, 11.846, 0.598], [0.0, 1.692, 0.598], [0.0, 5.077, 0.598], [0.0, 8.461, 0.598], [-1.692, 1.692, 1.795], [-1.692, 5.077, 1.795], [-1.692, 8.461, 1.795], [-5.077, 5.077, 1.795], [-5.077, 8.461, 1.795], [1.692, 5.077, 1.795], [-1.692, 3.384, 2.992], [-1.692, 6.769, 2.992], [-1.692, 10.154, 2.992], [-5.077, 6.769, 2.992], [-5.077, 10.154, 2.992], [1.692, 6.769, 2.992], [-6.779, 6.739, 4.172], [-0.014, 3.381, 4.19], [-0.008, 6.749, 4.203], [-3.372, 3.392, 4.178], [-3.367, 6.806, 4.192], [-3.386, 10.153, 4.185], [0.012, 1.66, 5.328], [-0.038, 5.05, 5.444], [0.029, 8.458, 5.37], [-3.377, 5.108, 5.347], [-3.36, 8.512, 5.433], [-3.42, 11.818, 5.391], [-5.08, 5.119, 6.487], [1.738, 8.371, 6.524], [-5.123, 8.498, 6.562], [-1.607, 8.548, 6.599], [1.658, 5.009, 6.638], [-1.773, 5.046, 6.667], [-5.071, 6.798, 7.669], [-1.327, 10.334, 7.741], [1.717, 6.721, 7.781], [1.44, 3.316, 7.86], [-1.562, 6.83, 7.86], [-1.553, 3.113, 7.89], [-2.747, 4.778, 8.755], [3.362, 6.708, 8.93], [-3.384, 6.706, 8.965], [0.152, 6.867, 9.092], [-4.046, 9.691, 9.37], [-2.436, 10.284, 9.391], [-0.31, 3.652, 9.821], [0.576, 9.186, 9.943], [-2.165, 7.997, 9.97], [-5.046, 6.273, 9.979], [-3.997, 11.743, 9.998], [0.532, 5.7, 10.462], [-4.156, 8.389, 10.587], [-2.174, 4.305, 10.585], [-0.135, 0.266, 10.584], [-2.999, 5.967, 10.56], [-0.938, 1.864, 10.656], [-1.46, 9.726, 10.728], [-0.218, 7.397, 10.67], [-5.015, 10.04, 10.745], [-2.26, 11.302, 10.822], [-0.615, 4.678, 11.444], [2.033, 5.99, 11.477], [-5.34, 7.373, 11.518], [0.058, 10.088, 11.569], [-2.644, 8.678, 11.666], [0.216, 2.98, 11.693], [-1.779, 6.97, 11.635], [0.913, 8.383, 11.746], [-4.523, 5.676, 11.805], [-3.866, 11.106, 11.855], [-2.492, 5.082, 12.46], [0.169, 6.395, 12.447], [-0.479, 1.004, 12.462], [-4.561, 9.075, 12.543], [-1.818, 10.447, 12.598], [-0.479, 4.386, 13.143], [2.225, 5.701, 13.165], [-5.217, 7.07, 13.199], [0.19, 9.809, 13.23], [-2.562, 8.518, 13.31], [1.019, 8.141, 13.418], [-4.378, 5.425, 13.458], [0.318, 2.729, 13.401], [-1.72, 6.853, 13.372], [-3.706, 10.817, 13.484], [0.678, 5.429, 14.113], [-1.329, 9.489, 14.21], [-3.383, 13.531, 14.116], [-2.014, 4.096, 14.122], [-4.085, 8.124, 14.184], [-0.161, 7.095, 14.396], [-2.168, 11.155, 14.465], [-0.827, 1.663, 14.402], [-2.844, 5.756, 14.414], [-4.914, 9.794, 14.43], [0.54, 9.127, 15.12], [-4.89, 6.413, 15.125], [-0.158, 3.71, 15.088], [-2.187, 7.764, 15.128], [-4.228, 11.836, 15.113], [0.508, 5.756, 15.774], [-1.505, 9.815, 15.845], [-0.162, 0.333, 15.775], [-2.185, 4.402, 15.793], [-4.228, 8.455, 15.824], [-0.315, 7.416, 16.064], [-2.341, 11.482, 16.1], [-0.985, 1.993, 16.059], [-3.008, 6.057, 16.083], [-5.059, 10.122, 16.076], [2.041, 6.077, 16.745], [0.045, 10.118, 16.786], [-5.394, 7.412, 16.77], [-0.652, 4.712, 16.752], [-2.677, 8.761, 16.794], [0.858, 8.45, 17.053], [-4.548, 5.76, 17.052], [0.166, 3.044, 17.023], [-1.851, 7.102, 17.072], [-3.895, 11.178, 17.02], [0.17, 6.425, 17.715], [-1.829, 10.475, 17.747], [-0.5, 1.003, 17.705], [-2.514, 5.064, 17.745], [-4.56, 9.118, 17.728], [2.218, 5.732, 18.384], [0.183, 9.804, 18.453], [-5.207, 7.094, 18.422], [-0.506, 4.378, 18.408], [-2.524, 8.448, 18.461], [1.008, 8.134, 18.716], [-4.359, 5.435, 18.701], [0.319, 2.717, 18.673], [-1.692, 6.776, 18.734], [-3.718, 10.839, 18.654], [0.678, 5.421, 19.373], [-1.37, 9.513, 19.458], [-3.362, 13.534, 19.365], [-2.038, 4.094, 19.447], [-4.074, 8.175, 19.446]]}, "structure_relaxed_in_r2scan": {"lattice_angstrom": [[3.384, 6.769, 0.0], [-6.769, 6.769, 0.0], [-2.241, 4.782, 34.15]], "species": ["B", "B", "B", "B", "B", "Fe", "Fe", "Fe", "Fe", "Fe", "B", "B", "B", "B", "B", "B", "B", "B", "B", "B", "B", "B", "B", "B", "B", "B", "B", "B", "B", "B", "Fe", "Fe", "Fe", "Fe", "Fe", "B", "B", "Fe", "B", "Fe", "As", "As", "As", "As", "As", "As", "B", "B", "B", "B", "B", "B", "As", "As", "As", "As", "As", "As", "B", "B", "B", "B", "B", "B", "As", "As", "As", "As", "As", "As", "B", "B", "B", "B", "B", "B", "As", "As", "As", "As", "As", "As", "B", "B", "B", "B", "B", "B", "As", "As", "As", "As", "As", "As", "B", "B", "B", "B", "B", "B", "As", "As", "As", "As", "As", "As", "B", "B", "B", "B", "B", "B", "As", "As", "As", "As", "As", "As", "B", "B", "B", "B", "B", "B", "As", "As", "As", "As", "As", "As", "Fe", "B", "B", "B", "B", "B", "Fe", "Fe", "Fe", "Fe", "Fe", "B", "B", "B", "B", "B", "B", "B", "B", "B", "B", "B", "B", "B", "B", "B", "B", "B", "B", "B", "B", "Fe", "Fe", "Fe", "Fe", "Fe", "B", "B", "B", "B", "B", "B", "B", "B", "B", "B", "B", "B", "B", "B", "B", "B", "B", "B", "B", "B", "Fe", "Fe", "Fe", "Fe", "Fe", "B", "B", "B", "B", "B", "B", "B", "B", "B", "B", "B", "B", "B", "B", "B", "B", "B", "B", "B", "B", "Fe", "Fe", "Fe", "Fe", "Fe", "B", "B", "B", "B", "B", "B", "B", "B", "B", "B", "B", "B", "B", "B", "B"], "cartesian_positions_angstrom": [[0.02, 6.29, -14.508], [-2.708, 4.942, -14.536], [-2.006, 10.312, -14.506], [-4.712, 8.953, -14.445], [-0.64, 0.843, -14.381], [-1.986, 6.904, -13.848], [0.735, 8.259, -13.773], [-4.702, 5.552, -13.813], [0.034, 2.842, -13.73], [-4.041, 10.987, -13.742], [-1.298, 8.908, -13.107], [-4.003, 7.544, -13.065], [0.745, 4.839, -12.958], [-1.967, 3.441, -12.95], [-3.308, 12.975, -12.962], [-0.098, 6.527, -12.864], [-2.817, 5.146, -12.884], [-2.133, 10.6, -12.85], [-4.854, 9.22, -12.762], [-0.784, 1.114, -12.654], [-2.399, 7.804, -12.073], [0.21, 9.207, -11.981], [-0.44, 3.769, -11.951], [2.27, 5.183, -11.91], [-5.108, 6.49, -11.933], [-1.662, 6.172, -11.948], [-4.323, 4.803, -11.909], [-3.686, 10.292, -11.851], [1.026, 7.548, -11.789], [0.436, 2.17, -11.737], [-1.739, 9.585, -11.306], [-4.11, 8.348, -11.234], [0.182, 5.643, -11.204], [-2.295, 4.364, -11.216], [3.186, 6.929, -11.066], [-0.186, 8.167, -10.647], [-0.399, 3.48, -10.311], [-1.885, 7.148, -10.283], [-3.39, 10.179, -10.2], [-4.685, 5.613, -10.206], [-3.406, 11.902, -9.13], [-0.13, 1.712, -9.13], [-3.496, 8.404, -8.982], [0.006, 5.166, -8.951], [-3.141, 4.552, -8.95], [0.006, 8.78, -8.763], [-5.09, 5.067, -7.885], [-5.197, 8.464, -7.831], [1.716, 5.126, -7.809], [-1.659, 1.704, -7.715], [-1.754, 8.455, -7.762], [-1.613, 5.022, -7.695], [-5.099, 6.754, -6.638], [1.69, 3.397, -6.617], [-1.736, 10.177, -6.601], [1.701, 6.772, -6.571], [-1.715, 6.755, -6.569], [-1.625, 3.362, -6.489], [-6.763, 6.754, -5.387], [0.042, 3.386, -5.34], [-0.008, 6.768, -5.383], [-3.394, 3.386, -5.39], [-3.412, 6.772, -5.398], [-3.4, 10.166, -5.392], [0.02, 1.68, -4.181], [0.009, 5.082, -4.175], [-0.004, 8.461, -4.19], [-3.396, 5.081, -4.194], [-3.389, 8.466, -4.198], [-3.39, 11.845, -4.184], [-5.077, 5.077, -2.992], [-5.077, 8.461, -2.992], [1.692, 5.077, -2.992], [-1.692, 1.692, -2.992], [-1.692, 5.077, -2.992], [-1.692, 8.461, -2.992], [-5.077, 6.769, -1.795], [-5.077, 10.154, -1.795], [1.692, 6.769, -1.795], [-1.692, 3.384, -1.795], [-1.692, 6.769, -1.795], [-1.692, 10.154, -1.795], [-3.384, 3.384, -0.598], [-3.384, 6.769, -0.598], [-3.384, 10.154, -0.598], [-6.769, 6.769, -0.598], [0.0, 3.384, -0.598], [0.0, 6.769, -0.598], [-3.384, 5.077, 0.598], [-3.384, 8.461, 0.598], [-3.384, 11.846, 0.598], [0.0, 1.692, 0.598], [0.0, 5.077, 0.598], [0.0, 8.461, 0.598], [-1.692, 1.692, 1.795], [-1.692, 5.077, 1.795], [-1.692, 8.461, 1.795], [-5.077, 5.077, 1.795], [-5.077, 8.461, 1.795], [1.692, 5.077, 1.795], [-1.692, 3.384, 2.992], [-1.692, 6.769, 2.992], [-1.692, 10.154, 2.992], [-5.077, 6.769, 2.992], [-5.077, 10.154, 2.992], [1.692, 6.769, 2.992], [-6.783, 6.744, 4.178], [-0.006, 3.377, 4.188], [0.008, 6.766, 4.179], [-3.375, 3.389, 4.18], [-3.373, 6.798, 4.197], [-3.391, 10.151, 4.193], [-0.002, 1.658, 5.353], [0.01, 5.08, 5.387], [0.014, 8.456, 5.37], [-3.376, 5.103, 5.355], [-3.37, 8.499, 5.439], [-3.415, 11.822, 5.393], [-5.086, 5.093, 6.503], [1.711, 8.405, 6.558], [-5.123, 8.476, 6.59], [-1.622, 8.52, 6.615], [1.662, 5.034, 6.644], [-1.692, 5.057, 6.579], [-5.108, 6.754, 7.7], [-1.405, 10.276, 7.745], [1.676, 6.747, 7.817], [1.385, 3.314, 7.86], [-1.6, 6.789, 7.83], [-1.576, 3.307, 7.743], [-2.974, 4.562, 8.954], [3.338, 6.675, 8.97], [-3.335, 6.521, 8.999], [0.085, 6.809, 9.144], [-4.109, 9.603, 9.416], [-2.494, 10.168, 9.422], [-0.413, 3.558, 9.872], [0.485, 9.015, 10.045], [-2.167, 7.888, 10.001], [-5.022, 6.211, 10.011], [-4.039, 11.606, 10.028], [0.484, 5.568, 10.492], [-4.206, 8.283, 10.616], [-2.232, 4.156, 10.687], [-0.146, 0.158, 10.613], [-3.012, 5.843, 10.63], [-0.979, 1.743, 10.652], [-1.496, 9.622, 10.749], [-0.259, 7.258, 10.74], [-5.074, 9.932, 10.794], [-2.286, 11.209, 10.835], [-0.664, 4.554, 11.494], [2.01, 5.868, 11.506], [-5.376, 7.256, 11.564], [0.025, 9.931, 11.636], [-2.691, 8.571, 11.678], [0.18, 2.838, 11.709], [-1.824, 6.871, 11.707], [0.89, 8.237, 11.79], [-4.532, 5.553, 11.821], [-3.886, 10.992, 11.875], [-2.526, 4.946, 12.554], [0.148, 6.268, 12.512], [-0.511, 0.863, 12.514], [-4.572, 8.974, 12.577], [-1.847, 10.331, 12.631], [-0.519, 4.276, 13.196], [2.187, 5.602, 13.195], [-5.258, 6.973, 13.239], [0.148, 9.694, 13.293], [-2.58, 8.376, 13.324], [0.983, 8.025, 13.449], [-4.416, 5.323, 13.478], [0.284, 2.615, 13.41], [-1.738, 6.705, 13.423], [-3.745, 10.719, 13.499], [0.646, 5.316, 14.164], [-1.376, 9.38, 14.251], [-3.413, 13.424, 14.161], [-2.049, 3.972, 14.191], [-4.113, 8.022, 14.221], [-0.195, 6.986, 14.418], [-2.211, 11.063, 14.469], [-0.866, 1.565, 14.411], [-2.886, 5.648, 14.44], [-4.952, 9.699, 14.431], [0.505, 8.996, 15.174], [-4.915, 6.296, 15.171], [-0.177, 3.584, 15.134], [-2.209, 7.638, 15.176], [-4.254, 11.717, 15.15], [0.501, 5.598, 15.835], [-1.515, 9.652, 15.9], [-0.169, 0.181, 15.828], [-2.194, 4.241, 15.865], [-4.227, 8.292, 15.876], [-0.335, 7.267, 16.09], [-2.354, 11.336, 16.12], [-1.004, 1.85, 16.075], [-3.03, 5.912, 16.109], [-5.07, 9.973, 16.091], [2.03, 5.928, 16.798], [0.024, 9.97, 16.848], [-5.41, 7.265, 16.826], [-0.667, 4.562, 16.811], [-2.693, 8.612, 16.852], [0.853, 8.29, 17.069], [-4.558, 5.602, 17.079], [0.165, 2.881, 17.036], [-1.859, 6.942, 17.091], [-3.896, 11.015, 17.037], [0.15, 6.299, 17.753], [-1.859, 10.347, 17.781], [-0.523, 0.878, 17.734], [-2.547, 4.94, 17.784], [-4.58, 8.992, 17.756], [2.179, 5.635, 18.446], [0.142, 9.71, 18.522], [-5.244, 6.994, 18.488], [-0.544, 4.287, 18.474], [-2.563, 8.347, 18.526], [0.97, 8.024, 18.743], [-4.399, 5.326, 18.743], [0.289, 2.611, 18.697], [-1.726, 6.664, 18.765], [-3.75, 10.731, 18.687], [0.65, 5.311, 19.435], [-1.398, 9.391, 19.507], [-3.399, 13.432, 19.411], [-2.067, 3.984, 19.509], [-4.102, 8.051, 19.497]]}}, {"contact_face": "(101)", "contact_strains_percent": [1.9, -1.2], "area_angstrom2": 57.3, "formula": "As50B122Fe20", "electron_barrier_eV": 1.16, "hole_barrier_eV": 0.6, "interface_energy_J_per_m2": 1.36, "k_mesh": [4, 4, 1], "largest_force_eV_per_angstrom": 0.054, "relaxation_settled": true, "thickest_mixed_layer_angstrom": 0.0, "contact_atoms": 96, "contact_atoms_over_3.6_angstrom_from_the_semiconductors": 56, "structure_from_the_learned_potential": {"lattice_angstrom": [[3.384, 6.769, 0.0], [-6.769, 3.384, 0.0], [3.107, 2.481, 36.145]], "species": ["Fe", "Fe", "Fe", "Fe", "B", "B", "B", "B", "B", "B", "B", "B", "B", "B", "B", "B", "B", "B", "B", "B", "Fe", "Fe", "Fe", "Fe", "B", "B", "B", "B", "B", "B", "B", "As", "As", "As", "As", "As", "B", "B", "B", "B", "B", "As", "As", "As", "As", "As", "B", "B", "B", "B", "B", "As", "As", "As", "As", "As", "B", "B", "B", "B", "B", "As", "As", "As", "As", "As", "B", "B", "B", "B", "B", "As", "As", "As", "As", "As", "B", "B", "B", "B", "B", "As", "As", "As", "As", "As", "B", "B", "B", "B", "B", "As", "As", "As", "As", "As", "B", "B", "B", "B", "B", "As", "As", "As", "As", "As", "B", "B", "B", "B", "B", "As", "As", "As", "As", "As", "B", "B", "B", "B", "B", "As", "As", "As", "As", "As", "B", "B", "B", "B", "B", "B", "Fe", "Fe", "Fe", "Fe", "B", "B", "B", "B", "B", "B", "B", "B", "B", "B", "B", "B", "B", "B", "B", "B", "Fe", "Fe", "Fe", "Fe", "B", "B", "B", "B", "B", "B", "B", "B", "B", "B", "B", "B", "B", "B", "B", "B", "Fe", "Fe", "Fe", "Fe", "B", "B", "B", "B", "B", "B", "B", "B", "B", "B", "B", "B", "B", "B", "B", "B"], "cartesian_positions_angstrom": [[-1.345, 6.086, -16.291], [2.047, 4.423, -16.235], [-3.075, 2.746, -16.202], [0.316, 1.059, -16.176], [0.331, 3.223, -15.885], [0.737, 6.166, -15.855], [-4.366, 4.473, -15.848], [-1.388, 8.266, -15.803], [-1.196, 2.392, -15.654], [-2.661, 4.737, -15.659], [2.434, 6.385, -15.59], [-2.841, 7.405, -15.535], [1.218, 3.828, -14.346], [-0.365, 6.176, -14.352], [-3.979, 2.206, -14.255], [-5.373, 4.561, -14.242], [-1.81, 5.337, -14.178], [-3.908, 7.418, -14.084], [-2.242, 2.396, -14.074], [-0.138, 0.333, -14.042], [-0.183, 2.467, -14.016], [-3.519, 4.154, -14.022], [1.558, 5.865, -13.788], [-1.799, 7.538, -13.669], [-0.18, 4.548, -13.684], [0.285, 7.595, -13.596], [-4.74, 5.972, -13.419], [-3.297, 8.825, -13.35], [-5.258, 3.001, -13.232], [-1.614, 3.784, -13.2], [-1.478, 1.072, -13.095], [1.706, 6.729, -11.418], [-1.73, 6.517, -11.389], [-5.048, 6.201, -11.363], [-5.092, 3.728, -11.256], [-1.693, 3.962, -11.233], [0.006, 6.762, -10.247], [0.017, 3.389, -10.203], [3.357, 6.767, -10.169], [-3.391, 6.684, -10.166], [-3.385, 3.467, -10.136], [-3.377, 1.7, -9.044], [-3.392, 8.432, -9.028], [0.078, 5.087, -8.983], [-0.066, 1.7, -8.965], [-3.385, 5.088, -8.865], [-1.69, 8.455, -7.827], [-1.725, 1.698, -7.771], [1.722, 5.083, -7.768], [-1.648, 5.07, -7.761], [-5.115, 5.089, -7.75], [-5.089, 3.374, -6.594], [-1.673, 6.778, -6.591], [1.696, 6.774, -6.578], [-1.69, 3.383, -6.571], [1.686, 3.396, -6.567], [0.004, 6.773, -5.382], [-3.392, 3.386, -5.39], [-3.377, 6.77, -5.39], [-6.769, 3.383, -5.383], [-0.002, 3.386, -5.371], [-3.383, 1.696, -4.189], [-3.385, 5.078, -4.192], [-3.384, 8.461, -4.19], [0.004, 1.691, -4.185], [-0.003, 5.081, -4.185], [1.692, 5.077, -2.992], [-1.692, 1.692, -2.992], [-1.692, 5.077, -2.992], [-1.692, 8.461, -2.992], [-5.077, 5.077, -2.992], [1.692, 6.769, -1.795], [-1.692, 3.384, -1.795], [-1.692, 6.769, -1.795], [-5.077, 3.384, -1.795], [1.692, 3.384, -1.795], [-3.384, 6.769, -0.598], [-6.769, 3.384, -0.598], [0.0, 3.384, -0.598], [0.0, 6.769, -0.598], [-3.384, 3.384, -0.598], [-3.384, 8.461, 0.598], [0.0, 1.692, 0.598], [0.0, 5.077, 0.598], [-3.384, 1.692, 0.598], [-3.384, 5.077, 0.598], [-1.692, 5.077, 1.795], [-1.692, 8.461, 1.795], [-5.077, 5.077, 1.795], [1.692, 5.077, 1.795], [-1.692, 1.692, 1.795], [-1.692, 6.769, 2.992], [-5.077, 3.384, 2.992], [-5.077, 6.769, 2.992], [1.692, 6.769, 2.992], [-1.692, 3.384, 2.992], [-0.004, 3.389, 4.188], [0.002, 6.773, 4.179], [-3.381, 3.383, 4.196], [-3.388, 6.76, 4.189], [-3.386, 10.148, 4.184], [-0.015, 5.094, 5.376], [-3.371, 1.682, 5.387], [-3.373, 5.075, 5.403], [-3.381, 8.452, 5.38], [-0.011, 1.69, 5.373], [1.671, 5.112, 6.546], [-5.098, 5.044, 6.554], [-1.677, 8.398, 6.57], [-1.681, 1.725, 6.602], [-1.674, 5.095, 6.626], [1.655, 3.399, 7.673], [-5.072, 3.293, 7.724], [1.697, 6.806, 7.783], [-1.68, 3.427, 7.838], [-1.682, 6.762, 7.886], [-3.499, 6.764, 8.915], [-3.355, 10.051, 8.933], [-3.411, 3.393, 8.968], [0.044, 3.4, 9.001], [0.074, 6.846, 9.102], [0.374, 1.588, 10.004], [-3.887, 5.084, 10.017], [-3.747, 8.352, 10.196], [0.461, 5.096, 10.248], [-3.295, 1.871, 10.27], [-0.32, 1.19, 11.862], [-3.485, 5.325, 12.028], [-2.01, 6.166, 12.097], [-4.026, 2.268, 12.122], [1.636, 7.075, 12.312], [1.075, 4.09, 12.349], [-3.518, 7.521, 12.505], [-0.103, 5.749, 12.52], [-1.866, 2.351, 12.596], [-5.217, 4.107, 12.724], [-1.862, 4.541, 12.758], [-3.526, 9.726, 12.799], [-1.437, 7.596, 12.806], [0.25, 2.518, 12.831], [-3.355, 3.701, 12.912], [-4.823, 6.108, 12.931], [1.796, 5.495, 13.062], [0.209, 7.76, 13.059], [-1.025, 5.215, 14.257], [-2.494, 7.588, 14.278], [-0.791, 2.497, 14.29], [-6.088, 3.514, 14.34], [-3.977, 6.748, 14.528], [-4.379, 3.762, 14.551], [0.674, 5.46, 14.558], [-2.294, 1.65, 14.555], [-2.298, 3.81, 14.89], [-5.682, 5.501, 14.9], [-0.615, 7.19, 14.938], [-4.005, 8.912, 14.997], [-0.638, 0.941, 15.336], [-2.323, 6.009, 15.317], [-0.214, 3.892, 15.332], [-1.912, 8.953, 15.358], [1.463, 4.12, 15.549], [-3.621, 2.439, 15.543], [-3.798, 5.197, 15.531], [1.258, 6.894, 15.55], [0.187, 1.685, 16.792], [-1.525, 6.747, 16.804], [-1.31, 4.008, 16.79], [-2.997, 9.066, 16.832], [2.268, 4.864, 17.036], [-2.802, 3.195, 17.006], [-4.899, 5.302, 17.018], [0.159, 6.992, 17.02], [-2.817, 5.361, 17.42], [2.262, 7.054, 17.41], [0.567, 3.669, 17.423], [-1.12, 8.738, 17.422], [-1.134, 2.471, 17.807], [-2.835, 7.522, 17.84], [-0.738, 5.412, 17.835], [-5.791, 3.729, 17.818], [0.944, 5.658, 18.036], [-4.106, 3.966, 18.044], [-4.328, 6.708, 18.058], [-2.629, 1.65, 18.016], [-0.345, 3.224, 19.296], [-2.007, 8.279, 19.297], [-1.849, 5.529, 19.31], [-0.11, 0.449, 19.285], [1.769, 6.414, 19.475], [-3.309, 4.701, 19.54], [1.337, 3.433, 19.518], [-0.334, 8.544, 19.487]]}, "structure_relaxed_in_r2scan": {"lattice_angstrom": [[3.384, 6.769, 0.0], [-6.769, 3.384, 0.0], [3.215, 2.445, 36.322]], "species": ["Fe", "Fe", "Fe", "Fe", "B", "B", "B", "B", "B", "B", "B", "B", "B", "B", "B", "B", "B", "B", "B", "B", "Fe", "Fe", "Fe", "Fe", "B", "B", "B", "B", "B", "B", "B", "As", "As", "As", "As", "As", "B", "B", "B", "B", "B", "As", "As", "As", "As", "As", "B", "B", "B", "B", "B", "As", "As", "As", "As", "As", "B", "B", "B", "B", "B", "As", "As", "As", "As", "As", "B", "B", "B", "B", "B", "As", "As", "As", "As", "As", "B", "B", "B", "B", "B", "As", "As", "As", "As", "As", "B", "B", "B", "B", "B", "As", "As", "As", "As", "As", "B", "B", "B", "B", "B", "As", "As", "As", "As", "As", "B", "B", "B", "B", "B", "As", "As", "As", "As", "As", "B", "B", "B", "B", "B", "As", "As", "As", "As", "As", "B", "B", "B", "B", "B", "B", "Fe", "Fe", "Fe", "Fe", "B", "B", "B", "B", "B", "B", "B", "B", "B", "B", "B", "B", "B", "B", "B", "B", "Fe", "Fe", "Fe", "Fe", "B", "B", "B", "B", "B", "B", "B", "B", "B", "B", "B", "B", "B", "B", "B", "B", "Fe", "Fe", "Fe", "Fe", "B", "B", "B", "B", "B", "B", "B", "B", "B", "B", "B", "B", "B", "B", "B", "B"], "cartesian_positions_angstrom": [[-1.443, 6.128, -16.38], [1.962, 4.438, -16.343], [-3.186, 2.812, -16.363], [0.224, 1.101, -16.248], [0.241, 3.237, -15.945], [0.661, 6.184, -15.873], [-4.45, 4.489, -15.912], [-1.458, 8.298, -15.872], [-1.322, 2.404, -15.7], [-2.733, 4.756, -15.717], [2.36, 6.396, -15.634], [-2.928, 7.418, -15.594], [1.149, 3.848, -14.376], [-0.436, 6.203, -14.353], [-4.01, 2.188, -14.378], [-5.449, 4.565, -14.264], [-1.88, 5.365, -14.19], [-3.99, 7.467, -14.159], [-2.325, 2.399, -14.057], [-0.221, 0.374, -14.021], [-0.257, 2.494, -14.09], [-3.591, 4.14, -14.101], [1.504, 5.887, -13.848], [-1.882, 7.567, -13.718], [-0.284, 4.573, -13.764], [0.236, 7.668, -13.636], [-4.834, 5.986, -13.447], [-3.368, 8.856, -13.362], [-5.311, 3.008, -13.28], [-1.713, 3.814, -13.223], [-1.57, 1.072, -13.043], [1.738, 6.729, -11.381], [-1.719, 6.536, -11.376], [-5.062, 6.229, -11.375], [-5.099, 3.715, -11.268], [-1.706, 3.932, -11.24], [0.008, 6.755, -10.222], [0.008, 3.39, -10.214], [3.377, 6.763, -10.135], [-3.396, 6.686, -10.175], [-3.386, 3.462, -10.142], [-3.381, 1.701, -9.027], [-3.386, 8.424, -9.005], [0.065, 5.081, -8.972], [-0.061, 1.706, -8.957], [-3.396, 5.088, -8.874], [-1.69, 8.446, -7.812], [-1.724, 1.7, -7.767], [1.721, 5.079, -7.763], [-1.659, 5.066, -7.762], [-5.116, 5.091, -7.747], [-5.092, 3.373, -6.59], [-1.672, 6.77, -6.585], [1.692, 6.773, -6.576], [-1.692, 3.382, -6.567], [1.686, 3.394, -6.562], [0.005, 6.77, -5.377], [-3.392, 3.388, -5.388], [-3.377, 6.769, -5.387], [-6.771, 3.383, -5.382], [-0.002, 3.384, -5.369], [-3.385, 1.696, -4.188], [-3.386, 5.078, -4.189], [-3.385, 8.46, -4.188], [0.002, 1.689, -4.183], [-0.003, 5.078, -4.182], [1.692, 5.077, -2.992], [-1.692, 1.692, -2.992], [-1.692, 5.077, -2.992], [-1.692, 8.461, -2.992], [-5.077, 5.077, -2.992], [1.692, 6.769, -1.795], [-1.692, 3.384, -1.795], [-1.692, 6.769, -1.795], [-5.077, 3.384, -1.795], [1.692, 3.384, -1.795], [-3.384, 6.769, -0.598], [-6.769, 3.384, -0.598], [0.0, 3.384, -0.598], [0.0, 6.769, -0.598], [-3.384, 3.384, -0.598], [-3.384, 8.461, 0.598], [0.0, 1.692, 0.598], [0.0, 5.077, 0.598], [-3.384, 1.692, 0.598], [-3.384, 5.077, 0.598], [-1.692, 5.077, 1.795], [-1.692, 8.461, 1.795], [-5.077, 5.077, 1.795], [1.692, 5.077, 1.795], [-1.692, 1.692, 1.795], [-1.692, 6.769, 2.992], [-5.077, 3.384, 2.992], [-5.077, 6.769, 2.992], [1.692, 6.769, 2.992], [-1.692, 3.384, 2.992], [-0.003, 3.391, 4.185], [0.004, 6.773, 4.181], [-3.382, 3.383, 4.195], [-3.388, 6.762, 4.188], [-3.386, 10.15, 4.184], [-0.015, 5.092, 5.377], [-3.374, 1.684, 5.387], [-3.379, 5.075, 5.399], [-3.386, 8.453, 5.378], [-0.01, 1.693, 5.369], [1.673, 5.107, 6.55], [-5.1, 5.049, 6.552], [-1.683, 8.407, 6.566], [-1.678, 1.728, 6.594], [-1.68, 5.093, 6.616], [1.659, 3.397, 7.687], [-5.082, 3.303, 7.718], [1.694, 6.805, 7.772], [-1.68, 3.425, 7.829], [-1.684, 6.765, 7.864], [-3.484, 6.759, 8.928], [-3.368, 10.065, 8.93], [-3.419, 3.39, 8.962], [0.045, 3.418, 9.008], [0.065, 6.836, 9.08], [0.353, 1.613, 9.996], [-3.855, 5.073, 10.024], [-3.738, 8.361, 10.193], [0.445, 5.126, 10.228], [-3.326, 1.842, 10.257], [-0.27, 1.134, 11.87], [-3.456, 5.263, 12.067], [-1.967, 6.073, 12.151], [-3.975, 2.213, 12.167], [1.71, 7.0, 12.35], [1.177, 4.055, 12.466], [-3.469, 7.427, 12.547], [-0.052, 5.653, 12.526], [-1.818, 2.308, 12.72], [-5.185, 4.084, 12.845], [-1.784, 4.439, 12.766], [-3.481, 9.694, 12.687], [-1.387, 7.498, 12.886], [0.31, 2.412, 12.919], [-3.329, 3.653, 12.934], [-4.783, 6.05, 12.978], [1.9, 5.488, 13.171], [0.246, 7.684, 13.065], [-0.986, 5.173, 14.317], [-2.473, 7.597, 14.32], [-0.752, 2.423, 14.383], [-6.081, 3.416, 14.39], [-3.944, 6.721, 14.591], [-4.343, 3.714, 14.62], [0.731, 5.43, 14.584], [-2.277, 1.588, 14.61], [-2.254, 3.724, 14.967], [-5.641, 5.424, 14.972], [-0.594, 7.154, 15.033], [-3.972, 8.838, 15.201], [-0.58, 0.847, 15.432], [-2.261, 5.942, 15.392], [-0.184, 3.81, 15.417], [-1.892, 8.883, 15.459], [1.484, 4.068, 15.616], [-3.61, 2.401, 15.616], [-3.751, 5.173, 15.589], [1.281, 6.85, 15.624], [0.234, 1.633, 16.879], [-1.485, 6.707, 16.887], [-1.285, 3.956, 16.872], [-2.964, 9.019, 16.945], [2.282, 4.829, 17.136], [-2.796, 3.164, 17.069], [-4.86, 5.294, 17.079], [0.202, 6.981, 17.087], [-2.792, 5.325, 17.512], [2.295, 7.014, 17.493], [0.589, 3.627, 17.517], [-1.086, 8.701, 17.529], [-1.082, 2.418, 17.92], [-2.782, 7.472, 17.974], [-0.715, 5.359, 17.935], [-5.778, 3.677, 17.934], [0.962, 5.639, 18.128], [-4.087, 3.938, 18.14], [-4.3, 6.694, 18.167], [-2.587, 1.624, 18.113], [-0.311, 3.203, 19.424], [-1.971, 8.257, 19.419], [-1.841, 5.512, 19.416], [-0.094, 0.43, 19.402], [1.77, 6.42, 19.564], [-3.305, 4.703, 19.646], [1.364, 3.443, 19.628], [-0.304, 8.549, 19.58]]}}], "notes_on_the_results": {"notes": ["the search could add or remove atoms at the chemical potentials given, as if from a reservoir, and the interface energy includes what that gained; had the two crystals been their only source, with pure elements left over, the same cells would give 1.95 J/m², or less if those elements reacted in turn"]}, "run_times": ["structure search with the learned potential PET-MAD, 2 runs (192 to 231 atoms): 1,395 to 3,069 s each on 16 vCPUs (AMD EPYC).", "r²SCAN relaxation in our DFT code, 2 runs (192 to 231 atoms): 330 to 648 s each on 16 vCPUs (AMD EPYC).", "r²SCAN single point in our DFT code (231 atoms): 2,062 s on 16 vCPUs (AMD EPYC).", "r²SCAN single point in our DFT code (192 atoms): 203 s on 16 vCPUs (AMD EPYC)."]}